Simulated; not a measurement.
{"formula": "CaWSbO6", "space_group": "C2/c", "property": "refractive index and optical absorption", "method": {"name": "r²SCAN+U by independent particles, moved to HSE06's gap, without excitons, local fields, phonons or spin–orbit coupling", "program": "dft", "known_error": "We have no test on magnets, and in our tests on 54 other crystals with direct gaps over 1.2 eV, it missed the refractive index measured below the gap by 3% on average."}, "notes": ["In a magnet one shift for all transitions is crude, and those within an ion's own shell, which colour many such crystals, are missing. If p, d or f levels of W and Sb form a band edge, spin–orbit coupling mixes them, which can brighten a weak or forbidden transition, though not one that parity forbids, and can shrink the spread between polarisations.", "Spin–orbit coupling, which is left out, may change the gap and this spectrum.", "The onsets share the error of HSE06's gap. In our one test on a magnet of a 4d or 5d metal HSE06's gap was about 2 eV wider than the measured one, and in 44 magnetic insulators of 3d metals it missed by 0.7 eV on average.", "The remaining notes are on the crystal's structure and ground state.", "The gap in r²SCAN+U may be too narrow, but a U on Mo or W can also open a gap in a crystal that is really a metal.", "The magnetic orders were compared without spin–orbit coupling, which is strong on W, and can change which is lowest.", "r²SCAN+U can choose the wrong magnetic order, or give one to a crystal that really has none.", "A U can give moments to a compound with one d electron that really has none, as it does the metal SrVO₃, and VO₂, whose ions really pair.", "With a U, an order of the d orbitals can distort a crystal far more than it really does."], "caution": "Some of these results are doubtful; see the notes after them.", "values": {"refractive_index_at_long_wavelengths": 2.09, "electronic_permittivity": 4.38, "refractive_index_at_589_nm": 2.36, "refractive_index_at_589_nm_by_polarisation": {"at 8° from c": 2.0, "nearly perpendicular to the bc plane": 2.22, "along b": 2.85}, "birefringence_at_long_wavelengths": 0.255, "birefringence_at_589_nm": 0.841, "abbe_number": null, "onset_of_direct_absorption_at_1_per_μm_eV": 1.65, "onset_above_band_gap_eV": 0.25, "onset_of_direct_absorption_at_10_per_μm_eV": 2.29, "direct_absorption_at_589_nm_per_μm": 4.0, "efficiency_of_an_ideal_solar_cell_0.5_μm_thick_by_direct_absorption_percent": 16.8}, "structure": {"cell": {"a": 5.225, "b": 9.323, "c": 9.883, "beta": 90.68}, "sites": [["Ca", "4a", 0, 0, 0], ["W", "4e", 0, 0.3355, 0.25], ["Sb", "4e", 0, 0.662, 0.25], ["O", "8f", 0.1256, 0.4966, 0.1405], ["O", "8f", 0.1848, 0.1818, 0.1416], ["O", "8f", 0.1886, 0.1883, 0.6435]], "relaxed_in": "r²SCAN+U (U = 3 eV on W)", "starting_structure": "a calculated one from the Alexandria database"}, "ground_state": {"method": "r²SCAN+U", "program": "dft", "energy_above_hull_meV_per_atom": 125, "magnetic_order": "antiferromagnetic"}, "notes_on_the_results": {"notes": ["Every transition is moved down by 0.10 eV, which makes the least direct gap 1.64 eV, as in HSE06. The band gap in HSE06 is 1.40 eV, and without phonons nothing is absorbed between the two.", "The transition across r²SCAN+U's least direct gap is weak: its Kane energy 2|p|²/m is 0.05 eV, as a mean over polarisations. The first transition at that point whose mean Kane energy is 1 eV or more lies 2.95 eV higher.", "Some polarisation reaches 1 per μm at 1.64 eV, but from 3.30 to 3.70 eV none does, and only at 3.92 eV do they all. The first polarisation lies along b and the last at 20° from a, 90° apart. In between, the strongest absorption falls back to 0.00 per μm, at 3.46 eV.", "Up to 9 eV, the mean ε₂, smoothed by 0.1 eV, has 5 peaks, of which the lowest in energy and the most prominent are 0.57 at 1.7 eV, 1.6 at 2.3 eV, 0.96 at 3.0 eV and 3.9 at 5.3 eV.", "Light of 589 nm lies above the direct gap, so the index there is the real part of a complex one, which we haven't tested and which can change fast with the wavelength. The mean index doesn't rise from 656 nm to 486, where it is 2.16 and 2.06, so it has no Abbe number.", "The mean indices, the absorption, its onsets and the efficiency are from n and k averaged over the three principal polarisations, whose permittivities are the eigenvalues of the complex tensor. The electronic permittivity is the mean of those eigenvalues in the static limit, and so needn't be the mean index squared. At 589 nm the three polarisations have indices of 2.01, 2.22 and 2.85, and coefficients 4πk/λ of 0.16, 1.0 and 11 per μm. The onsets that are given for single polarisations are for linear ones, which needn't be these. Where the polarisations differ much, a real film or powder can be far from their mean, depending on its grains' size and orientation.", "Sunlight (AM1.5G) offers 32.8 mA/cm² above the band gap of 1.40 eV, of which a film 500 nm thick on a mirror, with no reflection at its front, absorbs 16.8 by direct transitions. With only the radiative loss of a perfect absorber with that gap, a film's efficiency would be 16.8%.", "HSE06 can hold up moments and open a false gap in a compound of a 4d or 5d metal that is really a metal, as many ruthenates and molybdates are.", "The remaining notes are on the crystal's structure and ground state.", "The crystal's relaxation began in space group P-31c with 18 atoms in the primitive cell, and didn't keep that symmetry."]}, "run_times": {"this_property": ["HSE06 single point with band energies, 2 runs (36 atoms, 16 k-points, bands at 6 k-points, spin-polarised): 94 s to 1.7 min each on 16 vCPUs (AMD EPYC).", "PBEsol+U single point, 2 runs (36 atoms, 6 k-points, spin-polarised): 12 to 14 s each on 4 vCPUs (AMD EPYC).", "PBEsol+U search for the lowest filling of the orbitals (36 atoms, 6 k-points, spin-polarised, light settings): 2.1 min on 4 vCPUs (AMD EPYC).", "r²SCAN+U single point with independent-particle optics (36 atoms, 96 k-points, 295 bands, k·p interpolation between the k-points, spin-polarised): 3.1 min on 16 vCPUs (AMD EPYC).", "r²SCAN+U single point with independent-particle optics (36 atoms, 96 k-points, 1 k-point for the optics, 91 empty bands, spin-polarised): 79 s on 16 vCPUs (AMD EPYC).", "Together these used 2.2 vCPU-hours."]}}